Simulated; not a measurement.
{"formula": "Ba2MgWO6", "space_group": "Fm-3m", "property": "the band gap in LAK, TASK, mTASK or HLE17, semilocal stand-ins for a hybrid", "method": {"name": "a meta-GGA made for gaps, starting from the crystal as relaxed in r²SCAN", "program": "VASP 6.6.1", "settings": {"functional": "TASK"}, "run_in": "TASK", "in_general": "Each meta-GGA is self-consistent on the ground state's structure and magnetic order, without spin–orbit coupling. In our tests against measured gaps, mean errors for s–p semiconductors and wide-gap insulators were: TASK +0.1 and −0.5 eV, mTASK +0.4 and +0.5, LAK −0.2 and −2.4, HLE17 −0.3 and −1.7, and r²SCAN −0.6 and −2.5. All were low for oxides with empty d shells, and TASK averaged −0.7 in oxides and fluorides. VASP gives the levels, and our own scripts find the band edges. Any check in GPAW calls Libxc through a wrapper of our own for LAK and HLE17, and makes some of its PAW files afresh."}, "structure": {"cell": {"a": 8.113}, "sites": [["Ba", "8c", 0.25, 0.25, 0.25], ["Mg", "4a", 0, 0, 0], ["W", "4b", 0.5, 0.5, 0.5], ["O", "24e", 0.262, 0, 0]], "relaxed_in": "r²SCAN", "starting_structure": "a measured one from the Crystallography Open Database"}, "values": {"band_gap_in_TASK_in_eV": 3.82, "excess_of_the_least_direct_gap_over_the_band_gap_in_TASK_in_eV": 0.05}, "notes_on_the_results": {"notes": ["Band gap in TASK, by VASP, on the structure that r²SCAN gave: 3.82 eV, indirect, from Γ to X. The least direct gap is 3.86 eV, at X.", "Band gap in r²SCAN itself, by our DFT code in the ground state: 3.33 eV, indirect, from Γ to X."]}, "run_times": {"this_calculation": ["VASP, TASK ground state and band-edge search (10 atoms, 4×4×4 k-mesh): 1.8 min on 16 vCPUs (AMD EPYC)."]}}